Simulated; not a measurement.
{"formula": "Fe4NiRh", "space_group": "C2/m", "property": "magnetic ground state among collinear orders", "method": {"name": "r²SCAN", "program": "dft", "known_error": "On metals of V to Ni other than oxides and halides in our tests, it told rightly whether a magnet has a net moment or is an antiferromagnet in 82 of 96, made strong magnets' net moments 14% too large on average, and gave moments to 13 of 22 that have no magnetic order. Its competing phases and elements may have used any of our builds. Put on one zero, their energies agreed within 0.13 meV per atom in nine of ten, but about one magnetic run in fifty ended in another state."}, "notes": ["The moments are spins alone, and a site's is that within a sphere whose radius is about 0.4 of its atom's shortest bond.", "A label such as Fe1 counts that element's sites, in the structure's order.", "Moments that are too large can reverse the polarisation's sign, as they do in iron.", "r²SCAN puts the magnetic metals Cr, Fe and Co too low in energy beside many of their compounds, so one that has been made can seem unstable, most of all where that element is among its competing phases.", "In our tests r²SCAN made most magnetic metals' net moments too large, a few by over half. A weak moment can be several times too large, and even a large one may not be real."], "caution": "Some of these results are doubtful; see the notes after them.", "structure": {"cell": {"a": 9.329, "b": 2.933, "c": 5.63, "beta": 107.31}, "sites": [["Fe", "4i", 0.33, 0, 0.6726], ["Fe", "4i", 0.3321, 0, 0.1594], ["Ni", "2a", 0, 0, 0], ["Rh", "2c", 0, 0, 0.5]], "relaxed_in": "r²SCAN", "starting_structure": "a calculated one from the Alexandria database"}, "values": {"magnetic_order": "ferromagnetic", "kind_of_order_is_decided_in_this_method": true, "net_moment_μB_per_formula_unit": 13.56, "magnetisation_T": 2.15, "site_moments_μB": {"Fe1": 3.08, "Fe2": 3.03, "Ni": 0.94, "Rh": 0.97}, "spin_polarisation_at_fermi_level_percent": -68, "list_of_orders": [{"order": "parallel spins", "energy_meV_per_magnetic_atom": 0}, {"order": "spins opposed in none of the Fe2–Fe2 pairs at 2.47 Å, none of the Fe1–Fe1 pairs at 2.54 Å and all of the Fe1–Fe2 pairs at 3.01 Å", "energy_meV_per_magnetic_atom": 93}, {"order": "spins opposed in none of the Fe2–Fe2 pairs at 2.47 Å, all of the Fe1–Fe1 pairs at 2.54 Å and none of the Fe1–Fe2 pairs at 3.01 Å", "energy_meV_per_magnetic_atom": 136}, {"order": "spins opposed in all of the Fe2–Fe2 pairs at 2.47 Å, none of the Fe1–Fe1 pairs at 2.54 Å and none of the Fe1–Fe2 pairs at 3.01 Å", "energy_meV_per_magnetic_atom": 156}]}, "ground_state": {"method": "r²SCAN", "program": "dft", "energy_above_hull_meV_per_atom": 46}, "notes_on_the_results": {"notes": ["By their coarse meshes of k-points, the list's energies can be several meV off.", "The polarisation is averaged over about 0.1 eV, and is negative since it favours the minority spin.", "This is the lowest state found from 27 collinear starts. The list's distances and energies, per Fe or Ni atom, are from rougher runs with fewer k-points, on the structure relaxed from parallel spins. With the two compared states relaxed and with the full k-points, the best other state lies 87 meV per Fe or Ni atom higher. The list leaves out further states, from +188 up.", "The ground state leaves out spin–orbit coupling, which is strong on Rh, and can change or remove the moments, and with them the order and any gap."]}}